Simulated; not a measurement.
{"formula": "C18H10Cl2N4O4", "space_group": "P-1", "property": "effective masses", "method": {"name": "r²SCAN+rVV10 without spin–orbit coupling or phonons, as the bare bands' conductivity masses, averaged over each edge's carriers at 300 K", "program": "The DFT code and BoltzTraP2 26.3.1"}, "notes": ["A carrier's mass is the harmonic mean over directions.", "The distance to the next band is the least at one k-point, among the states within 0.1 eV of the edge.", "Values are capped at 50 mₑ. A heavier mass is only rough, and the interpolation's noise can make it far too light.", "Coordinates of k are in the reciprocal axes of the conventional cell.", "The remaining notes are on the crystal's structure and ground state.", "In a crystal of molecules, the gap in r²SCAN+rVV10 was typically 35 to 45% narrower than by G₀W₀ in our tests."], "caution": "Some of these results are doubtful; see the notes after them.", "structure": {"cell": {"a": 4.57, "b": 9.402, "c": 9.687, "alpha": 108.82, "beta": 92.23, "gamma": 94.17}, "sites": [["C", "2i", 0.0561, 0.1552, 0.3948], ["C", "2i", 0.0544, 0.1145, 0.7667], ["C", "2i", 0.1067, 0.6739, 0.1114], ["C", "2i", 0.0958, 0.9542, 0.7273], ["C", "2i", 0.1769, 0.2274, 0.7224], ["C", "2i", 0.1927, 0.6543, 0.6387], ["C", "2i", 0.3039, 0.9051, 0.8053], ["C", "2i", 0.3507, 0.7531, 0.7611], ["C", "2i", 0.3873, 0.2125, 0.6062], ["H", "2i", 0.2329, 0.6023, 0.0294], ["H", "2i", 0.2218, 0.5347, 0.6011], ["H", "2i", 0.4532, 0.3223, 0.5963], ["H", "2i", 0.4319, 0.9866, 0.8966], ["H", "2i", 0.4189, 0.8403, 0.3732], ["O", "2i", 0.1315, 0.8228, 0.1266], ["O", "2i", 0.2632, 0.1078, 0.4677], ["N", "2i", -0.0064, 0.7009, 0.562], ["N", "2i", 0.0715, 0.3622, 0.8024], ["Cl", "2i", 0.3878, 0.3114, 0.1449]], "relaxed_in": "r²SCAN+rVV10", "starting_structure": "a measured one from the Crystallography Open Database"}, "values": {"electron_mass_mₑ": 2.2, "electron_masses_by_direction_mₑ": {"at 4° from a": 1.2, "at 18° from [011]": 2.6, "at 14° from [01−1]": 9.2}, "electron_density_of_states_mass_mₑ": 2.5, "effective_density_of_conduction_states_at_300_K_per_cm3": 9.9e+19, "conduction_bottom_at": "zone-boundary point k = (0, 0, 0.5)", "distance_to_the_next_conduction_band_eV": 0.05, "hole_mass_mₑ": 4.7, "hole_masses_by_direction_mₑ": {"along a": 1.7, "at 6° from b": 30, "at 4° from the normal to the ab plane": "over 50"}, "hole_density_of_states_mass_mₑ": 6.5, "effective_density_of_valence_states_at_300_K_per_cm3": 4.2e+20, "valence_top_at": "zone-boundary point k = (0.5, 0, −0.5)", "distance_to_the_next_valence_band_eV": 0.14}, "ground_state": {"method": "r²SCAN+rVV10", "program": "dft", "energy_above_hull_meV_per_atom": 360, "magnetic_order": "none"}, "notes_on_the_results": {"notes": ["Holes, whose edge lies at the zone-boundary point k = (0.5, 0, −0.5): 1.67 mₑ along a, 29.7 at 6° from b and 160 at 4° from the normal to the ab plane, with a harmonic mean of 4.69. Their density-of-states mass, with all bands and valleys, is 6.52 mₑ. At the edge's own wavevector, the next band lies 0.16 eV lower. Among the states within 0.1 eV of the edge, that vertical distance falls to about 0.14 eV.", "The remaining notes are on the crystal's structure and ground state.", "Its volume ends 6% smaller than in the measured structure from which it began. The calculation leaves out thermal and zero-point expansion."], "on_the_method": {"known_error": "We have no test on crystals of molecules or on bands as narrow as its holes', whose masses depend strongly on the functional, and whose real carriers often hop as small polarons."}}, "run_times": {"this_property": ["r²SCAN+rVV10 single point with band energies, 5 runs (38 atoms, 24 k-points): from 15 s (bands at 74 k-points) to 43 s (bands at 320 k-points) on 16 vCPUs (Intel Xeon), summing to 2.2 min.", "BoltzTraP2, band interpolation and Boltzmann transport (38 atoms, 6 bands, 535 irreducible k-points): 6 s on 4 vCPUs (AMD EPYC).", "Together these used 36 vCPU-minutes."]}}